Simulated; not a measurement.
{"formula": "EuF2", "space_group": "Fm-3m", "property": "the optical frequencies, with the atoms that move in each", "method": {"name": "lattice dynamics at Γ, starting from the crystal as relaxed in BEEF-vdW", "program": "VASP 6.6.1", "run_in": "BEEF-vdW", "as_run": ["VASP calculated the vibrations at Γ from displacements in BEEF-vdW, for the relaxed crystal, in its magnetic order."], "in_general": "The harmonic frequencies at the zone centre of the primitive cell are calculated in the ground state's own method and magnetic order, for a metal or an insulator. They leave out the longitudinal shift, anharmonicity and the rest of the zone, so they can't show that a crystal is stable. Against 15 or more crystals' measurements, r²SCAN's and HSE06's highest frequency was typically 2 or 3% off, more if soft. Our DFT code gives the force constants, or VASP the forces on displaced atoms, from which our own scripts take them. The scripts impose the crystal's symmetry and the acoustic sum rule, and find the modes."}, "notes": ["VASP calculated the vibrations at Γ from displacements in BEEF-vdW, for the relaxed crystal, in its magnetic order."], "structure": {"cell": {"a": 5.956}, "sites": [["Eu", "4a", 0, 0, 0], ["F", "8c", 0.25, 0.25, 0.25]], "relaxed_in": "BEEF-vdW", "starting_structure": "a measured one from the Crystallography Open Database"}, "values": {"lowest_optical_vibration_at_Γ_in_cm⁻¹": 157, "highest_vibration_at_Γ_without_the_longitudinal_shift_in_cm⁻¹": 262}, "notes_on_the_results": {"notes": ["Optical vibrations at Γ in cm⁻¹, each with the element that has the largest share of its kinetic energy: 157 (×3, 80% F), 262 (×3, 100% F). In a polar crystal these are the transverse frequencies.", "Each element's frequency in cm⁻¹, if one of its atoms moved in every primitive cell, all in step, with the other atoms held, as a root mean square over sites and directions: Eu 70 and F 210. The root mean square of all the frequencies at Γ, with the three acoustic ones as zero, is 176 cm⁻¹."]}, "run_times": {"this_calculation": ["VASP, BEEF-vdW forces in one displaced cell for Γ phonons, 2 runs (3 atoms, 9×9×9 k-mesh, spin-polarised): 1.7 to 2.7 min each on 16 vCPUs (AMD EPYC)."]}}